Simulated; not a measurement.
{"formula": "In2F3", "space_group": "P-1", "property": "Bader charges", "method": {"name": "r²SCAN, with Bader's analysis of the density", "program": "our DFT code", "known_error": "In our tests on over 100 crystals, our DFT code's and VASP's mean charges of an element differed by 0.01 e in the median, and by about 0.3 e at most, in perchlorates, where our DFT code's match a calculation with all the electrons."}, "notes": ["Sites are numbered by element in the order of the structure's list, and are given only where an element's atoms differ by 0.05 e or more.", "A Bader charge is not an oxidation state: in a salt it's usually smaller, and in an alloy it also counts how the atoms share the space.", "Our own script averages the atoms' charges, and gives any maximum of the density on a bond between two like atoms of a non-metal or metalloid to those atoms."], "caution": "The crystal's structure or ground state is in some doubt; see the notes after the results.", "structure": {"cell": {"a": 4.383, "b": 5.895, "c": 7.758, "alpha": 103.74, "beta": 103.54, "gamma": 100.71}, "sites": [["In", "2i", 0.0661, 0.0866, 0.2376], ["In", "2i", 0.324, 0.4244, 0.8134], ["F", "2i", 0.1342, 0.4648, 0.2207], ["F", "2i", 0.2344, 0.252, 0.5333], ["F", "2i", 0.4051, 0.7699, 0.7502]], "relaxed_in": "r²SCAN", "starting_structure": "a calculated one from the Alexandria database"}, "values": {"mean_charges_e": {"In": 1.19, "F": -0.79}, "charges_of_unlike_sites_e": {"In1": 1.07, "In2": 1.3}, "mean_basin_volumes_Å3": {"In": 21.9, "F": 15.7}}, "ground_state": {"method": "r²SCAN", "program": "our DFT code", "energy_above_hull_meV_per_atom": 25, "magnetic_order": "none"}, "notes_on_the_results": {"notes": ["The remaining notes are on the crystal's structure and ground state.", "Another structure of this formula, one from Alexandria in space group C2/m, lies 24 meV per atom below the crystal.", "In r²SCAN, a gap as narrow as this crystal's is often half the real one, or less."]}, "run_times": {"this_property": ["Our DFT code, r²SCAN single point with Bader charges (10 atoms, 240 k-points): 11 s on 16 vCPUs (AMD EPYC)."]}}